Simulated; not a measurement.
{"subject": "A step of wet etching: the Si–Cl bond of SiH₃–Cl, attacked in water by water, with 3 further water molecules", "context": "The molecule can be a dissolved product of etching. The etchant is met in rinses and every aqueous bath. Clusters and etchants are crossed systematically, so this needn't be a workable etch, and one step's rate isn't a film's etch rate.", "cluster_smiles": "[SiH3:1][Cl:2]", "etchant_smiles": "[OH2:3]", "numbered_atoms": "1 is the centre, 2 leaves it, and 3 or an atom like it attacks. Protons on N, O, S and halogens are free to move, so the names are of the starting forms.", "total_charge": 0, "method": {"search": "A learned potential (OrbMol-v2), with a correction for the solvent that we fitted to DFT, searched at random for the complexes, intermediates and saddles, with protons passing directly or by way of the other molecules. It kept only paths on which the named etchant breaks the named bond, though a water may bind the centre too, and which leave the cluster's other bonds whole. So an attack by another of the molecules, on another bond or on a capping group may be faster. Most of that search ran on a quicker network that we taught to copy the potential, which then refined the lowest. All structures are closed shells, so no path by way of radicals, or of the solid's own electrons and holes, was searched.", "structures_and_vibrations": "B3LYP-D4 in PySCF, in a C-PCM continuum of water with SMD's radii (but at least 2 Å for metals), then converged the lowest candidates, followed each saddle downhill to both its ends by relaxations in short steps, and gave the vibrations, by differences of its forces. Its basis is def2-SVP on H to F, and def2-TZVP on heavier atoms without the main groups' f functions, with diffuse functions on N, chalcogens and halogens. Every structure, vibration and energy here is from DFT or beyond. ", "energies": "Final energies are single points by PySCF, in the def2-TZVPD basis with density fitting, in SMD's continuum of water at 25 °C, with SMD18's radii for Br and I and at least 2 Å for each metal. Elements past Kr have def2's scalar-relativistic core potentials, and there is no other relativity, no spin–orbit coupling and no counterpoise correction. The second continuum is C-PCM, with 1.2 times the van der Waals radii (1.32 Å for H, and at least 2.4 Å for metals) and no surface tensions. The values in a vacuum are on the same structures. There most ions with two or more negative charges don't bind their last electrons, which only the basis holds in. CCSD(T) is a composite estimate of its basis limit in a vacuum, with ωB97M-V's solvation energy added: Hartree–Fock in quadruple zeta, MP2's correlation extrapolated from triple and quadruple zeta (both by PySCF), and Psi4's DLPNO-CCSD(T) less its local MP2 in triple zeta, with its normal cut-offs, but for a tight one on pairs and looser ones on triples. The bases are jun-cc-pV(n+d)Z for H, B to F and Al to Cl, cc-pwCVnZ for the d block, and aug-cc-pwCVnZ less its highest diffuse shell for the heavier p block, with core potentials from Cu on. The d block's outer cores and the heavier p block's d shells are correlated, and other cores are frozen. On 14 small reactions of ours, the local approximation was 0.014 eV (0.6% of their mean size) from canonical CCSD(T) on average, and at most 0.04 eV (3%), and bound every complex a little too weakly.", "charges_and_bond_orders": "Charges, Wiberg's bond orders (both in intrinsic atomic orbitals) and frontier levels are ωB97M-V's in SMD. Atoms are numbered by their lines in that point's own structure, and angles are in degrees.", "free_energies": "A free energy adds to each method's energy the zero-point and thermal terms of a rigid rotor and harmonic oscillator, with Grimme's free-rotor entropy for soft modes, at 1 mol/L. Each state is the lowest arrangement that was found for it, with no symmetry number or entropy of conformers, so values are for one bond. Changes of conformer and of hydrogen bonds, the moves of protons away from an intermediate's centre or within the reactants' and products' complexes, and a metal's uptake of water are all taken to be fast.", "barriers_and_rates": "The barrier is the largest rise in free energy along the path, from the separate reactants, their complex, or any intermediate that is reached before that rise's top. B3LYP-D4, with estimated thermal terms, judges which minima off the path are so reached. But where such a minimum seemed deep enough to raise the barrier, and its way in lay within about 30 kJ/mol of that top, ωB97M-V at 25 °C settles it for all methods. Every method's barrier is along the path that is lowest by ωB97M-V, which needn't be its own lowest. Rates are Eyring's, with no tunnelling or recrossing. The continuum is that of pure water at 25 °C at every temperature, which is a rough stand-in for a hot or concentrated bath, and its own entropy is counted in the energy. Bringing molecules together costs a gas's entropy here, so a barrier from the separate reactants probably grows too fast with temperature, by roughly 15 kJ/mol in 100 K, and these rates give no reliable activation energy."}, "known_errors": "These calculations missed their check against measurements, in every method. On 31 measured rates of molecules in water, ωB97M-V's barriers are 13 kJ/mol (17%) off on average, which is over a hundredfold in rate. It orders 49 of 53 clearly different pairs of molecules' rates rightly, but its differences are about as far off as the measured ones are large. Against 19 etch rates of Si, Ge and their compounds, each taken as one site's barrier, it's 27 kJ/mol (30%) off, and orders only 16 of 21 clear pairs rightly, so it doesn't predict selectivities. Its 22 activation energies are 30 kJ/mol (51%) too low on average. No molecule tested an oxidation, fluoride's attack on Si, or any bond of Si or Ge but Si–O, and nothing tested HfO₂, ZrO₂, a low-k film or any III–V compound but AlN. In our own tests, three new searches in place of the one, with an earlier and less thorough way of following them up, moved 102 barriers by 4 kJ/mol (6%) on average, 13 of them by over 10, and by at most 26. Converging and vibrating the structures again in a triple-zeta basis on every atom moved 21 smaller cases' barriers by 1.2 kJ/mol (1.4%) on average, and by at most 4. The forces leave out the grid's response. Adding it, on a finer grid, moved 34 structures' free energies by 0.3 kJ/mol on average (0.4% of a typical barrier), and by at most 3.", "separate_reactants": {"about": "The zero of every level is the cluster alone at 1 mol/L, and the etchant together with its waters at 13.8 mol/L, which is pure water's 55.3 shared among such clusters, each in the continuum.", "cluster": {"centre": "Si1", "centre's_charge": 0.82, "centre's_neighbours": [{"atoms": "Si1–Cl2", "group": "Cl, which leaves", "length_ang": 2.093, "bond_order": 0.86, "charge": -0.38, "hydrogen_bonds_accepted": 0}, {"atoms": "Si1–H3", "group": "H", "length_ang": 1.477, "bond_order": 0.93, "charge": -0.15, "angle_from_the_leaving_atom": 107}, {"atoms": "Si1–H4", "group": "H", "length_ang": 1.477, "bond_order": 0.93, "charge": -0.15, "angle_from_the_leaving_atom": 107}, {"atoms": "Si1–H5", "group": "H", "length_ang": 1.477, "bond_order": 0.93, "charge": -0.15, "angle_from_the_leaving_atom": 107}], "highest_filled_eV": -11.199, "lowest_empty_eV": 0.975}, "etchant_with_its_waters": {"molecules": "4 H₂O", "highest_filled_eV": -11.552}}, "mechanism": "associative: the centre takes a new group, and the bond breaks afterwards", "lowest_path_found": [{"point": "the reactants' complex", "molecules": "SiH₃Cl + 4 H₂O", "free_energy_at_25_C_kJ_per_mol": {"ωB97M-V": 20.1, "PBE0-D3(BJ)": 18.7, "r²SCAN-D4": 19.2, "LC-ωPBE-D3(BJ)": 19.1, "CCSD(T)": 21.6, "ωB97M-V in C-PCM": 24.2}, "energy_without_thermal_terms_by_ωB97M-V_kJ_per_mol": -12.9, "centre": "Si1", "centre's_charge": 0.81, "centre's_neighbours": [{"atoms": "Si1–Cl2", "group": "Cl, which leaves", "length_ang": 2.095, "bond_order": 0.86, "charge": -0.38, "hydrogen_bonds_accepted": 0}, {"atoms": "Si1–H7", "group": "H", "length_ang": 1.475, "bond_order": 0.93, "charge": -0.15, "angle_from_the_leaving_atom": 107}, {"atoms": "Si1–H8", "group": "H", "length_ang": 1.478, "bond_order": 0.93, "charge": -0.14, "angle_from_the_leaving_atom": 107}, {"atoms": "Si1–H9", "group": "H", "length_ang": 1.476, "bond_order": 0.93, "charge": -0.14, "angle_from_the_leaving_atom": 107}], "imaginary_modes_counted_as_real_per_cm": ["22i"]}, {"point": "held point 1", "what": "No lower saddle was found for this part, in which Si1–O3 forms. In its place this is the structure relaxed with Si1–O3 held apart, from which DFT falls to the bonded side when it's let go.", "force_left_on_that_bond_eV_per_ang": 0.04, "free_energy_at_25_C_kJ_per_mol": {"ωB97M-V": 20.7, "PBE0-D3(BJ)": 20.3, "r²SCAN-D4": 20.2, "LC-ωPBE-D3(BJ)": 20.3, "CCSD(T)": 22.0, "ωB97M-V in C-PCM": 22.7}, "energy_without_thermal_terms_by_ωB97M-V_kJ_per_mol": -12.5, "centre": "Si1", "centre's_charge": 0.81, "centre's_neighbours": [{"atoms": "Si1–Cl2", "group": "Cl, which leaves", "length_ang": 2.099, "bond_order": 0.85, "charge": -0.38, "hydrogen_bonds_accepted": 0}, {"atoms": "Si1–O3", "group": "OH₂", "length_ang": 3.369, "bond_order": 0, "charge": -0.79, "hydrogen_bonds_accepted": 1, "angle_from_the_leaving_atom": 179}, {"atoms": "Si1–H7", "group": "H", "length_ang": 1.476, "bond_order": 0.93, "charge": -0.15, "angle_from_the_leaving_atom": 107}, {"atoms": "Si1–H8", "group": "H", "length_ang": 1.476, "bond_order": 0.93, "charge": -0.14, "angle_from_the_leaving_atom": 107}, {"atoms": "Si1–H9", "group": "H", "length_ang": 1.474, "bond_order": 0.93, "charge": -0.15, "angle_from_the_leaving_atom": 107}]}, {"point": "intermediate 1", "what": "an adduct", "molecules": "SiH₅OCl + 3 H₂O", "free_energy_at_25_C_kJ_per_mol": {"ωB97M-V": 13.9, "PBE0-D3(BJ)": 13.2, "r²SCAN-D4": 12.8, "LC-ωPBE-D3(BJ)": 16.1, "CCSD(T)": 18.0, "ωB97M-V in C-PCM": 10.5}, "energy_without_thermal_terms_by_ωB97M-V_kJ_per_mol": -29.5, "centre": "Si1", "centre's_charge": 0.87, "centre's_neighbours": [{"atoms": "Si1–Cl2", "group": "Cl, which leaves", "length_ang": 2.343, "bond_order": 0.53, "charge": -0.61, "hydrogen_bonds_accepted": 0}, {"atoms": "Si1–O3", "group": "OH₂", "length_ang": 1.943, "bond_order": 0.38, "charge": -0.73, "hydrogen_bonds_accepted": 0, "angle_from_the_leaving_atom": 177}, {"atoms": "Si1–H7", "group": "H", "length_ang": 1.473, "bond_order": 0.92, "charge": -0.17, "angle_from_the_leaving_atom": 91}, {"atoms": "Si1–H8", "group": "H", "length_ang": 1.475, "bond_order": 0.92, "charge": -0.18, "angle_from_the_leaving_atom": 91}, {"atoms": "Si1–H9", "group": "H", "length_ang": 1.473, "bond_order": 0.92, "charge": -0.17, "angle_from_the_leaving_atom": 91}]}, {"point": "saddle 1", "what": "Between the two ends of its descents, Si1–Cl2 breaks and H14 moves from O3 to O5.", "unstable_mode_per_cm": "527i", "that_mode_mostly_changes": ["O3–H14", "O5–H14"], "free_energy_at_25_C_kJ_per_mol": {"ωB97M-V": 22.2, "PBE0-D3(BJ)": 17.8, "r²SCAN-D4": 13.7, "LC-ωPBE-D3(BJ)": 22.1, "CCSD(T)": 33.5, "ωB97M-V in C-PCM": 21.9}, "energy_without_thermal_terms_by_ωB97M-V_kJ_per_mol": -14.6, "centre": "Si1", "centre's_charge": 0.92, "centre's_neighbours": [{"atoms": "Si1–Cl2", "group": "Cl, which leaves", "length_ang": 2.63, "bond_order": 0.33, "charge": -0.7, "hydrogen_bonds_accepted": 1}, {"atoms": "Si1–O3", "group": "OH", "length_ang": 1.795, "bond_order": 0.51, "charge": -0.79, "hydrogen_bonds_accepted": 1, "angle_from_the_leaving_atom": 175}, {"atoms": "Si1–H7", "group": "H", "length_ang": 1.472, "bond_order": 0.92, "charge": -0.17, "angle_from_the_leaving_atom": 82}, {"atoms": "Si1–H8", "group": "H", "length_ang": 1.472, "bond_order": 0.93, "charge": -0.16, "angle_from_the_leaving_atom": 85}, {"atoms": "Si1–H9", "group": "H", "length_ang": 1.469, "bond_order": 0.93, "charge": -0.16, "angle_from_the_leaving_atom": 82}], "other_changing_bonds": [{"atoms": "O3–H14", "length_ang": 1.235, "bond_order": 0.39}, {"atoms": "O5–H14", "length_ang": 1.183, "bond_order": 0.44}]}, {"point": "the products' complex", "molecules": "SiH₄O + Cl⁻ + H₃O⁺ + 2 H₂O", "free_energy_at_25_C_kJ_per_mol": {"ωB97M-V": -3.2, "PBE0-D3(BJ)": -8.9, "r²SCAN-D4": -13.9, "LC-ωPBE-D3(BJ)": -2.0, "CCSD(T)": 2.2, "ωB97M-V in C-PCM": -4.2}, "energy_without_thermal_terms_by_ωB97M-V_kJ_per_mol": -41.0, "centre": "Si1", "centre's_charge": 1.03, "centre's_neighbours": [{"atoms": "Si1–Cl2", "group": "Cl, which leaves", "length_ang": 4.108, "bond_order": 0, "charge": -0.79, "hydrogen_bonds_accepted": 2}, {"atoms": "Si1–O4", "group": "OH", "length_ang": 1.665, "bond_order": 0.73, "charge": -0.88, "hydrogen_bonds_accepted": 1}, {"atoms": "Si1–H7", "group": "H", "length_ang": 1.484, "bond_order": 0.91, "charge": -0.19}, {"atoms": "Si1–H8", "group": "H", "length_ang": 1.483, "bond_order": 0.92, "charge": -0.18}, {"atoms": "Si1–H9", "group": "H", "length_ang": 1.479, "bond_order": 0.93, "charge": -0.17}]}], "barrier": {"at_25_C_kJ_per_mol": {"ωB97M-V": 22.2, "PBE0-D3(BJ)": 20.3, "r²SCAN-D4": 20.2, "LC-ωPBE-D3(BJ)": 22.1, "CCSD(T)": 33.5, "ωB97M-V in C-PCM": 24.2}, "range_over_the_methods_kJ_per_mol": 13.3, "that_range_as_percent_of_ωB97M-V's_barrier": 60, "by_ωB97M-V_it_runs": "from the separate reactants to saddle 1", "its_parts_by_ωB97M-V_kJ_per_mol": {"energy_in_a_vacuum": 45.9, "the_continuum": -60.5, "zero_point_energy": -0.5, "thermal_enthalpy": -0.9, "minus_T_times_entropy": 38.2}, "the_same_rise_by_the_structures'_B3LYP-D4_kJ_per_mol": 24.8}, "rates": [{"celsius": 25, "barrier_by_ωB97M-V_kJ_per_mol": 22.2, "log10_of_the_rate_per_second_in_pure_water": {"ωB97M-V": 8.9, "PBE0-D3(BJ)": 9.2, "r²SCAN-D4": 9.3, "LC-ωPBE-D3(BJ)": 8.9, "CCSD(T)": 6.9, "ωB97M-V in C-PCM": 8.6}}, {"celsius": 80, "barrier_by_ωB97M-V_kJ_per_mol": 29.8, "log10_of_the_rate_per_second_in_pure_water": {"ωB97M-V": 8.5, "PBE0-D3(BJ)": 9.0, "r²SCAN-D4": 9.0, "LC-ωPBE-D3(BJ)": 8.5, "CCSD(T)": 6.8, "ωB97M-V in C-PCM": 8.4}}, {"celsius": 160, "barrier_by_ωB97M-V_kJ_per_mol": 40.8, "log10_of_the_rate_per_second_in_pure_water": {"ωB97M-V": 8.0, "PBE0-D3(BJ)": 8.6, "r²SCAN-D4": 8.7, "LC-ωPBE-D3(BJ)": 8.0, "CCSD(T)": 6.7, "ωB97M-V in C-PCM": 8.1}}], "net_reaction": {"about": "That bond's reaction with the neutral reagent, between separate molecules in the continuum with no explicit water, each at 1 mol/L but for water, which is pure. Against eight measured equilibria, ωB97M-V's net reactions are 28 kJ/mol (109%) too favourable for the four in which HF replaces a borate's OH, and 6 (47%) off on average for the rest.", "smiles": "O + [SiH3]Cl >> Cl + O[SiH3]", "free_energy_at_25_C_kJ_per_mol": {"ωB97M-V": 5.7, "PBE0-D3(BJ)": 11.2, "r²SCAN-D4": 5.7, "LC-ωPBE-D3(BJ)": 7.2, "CCSD(T)": 6.6, "ωB97M-V in C-PCM": -0.5}, "energy_without_thermal_terms_by_ωB97M-V_kJ_per_mol": 18.9}, "other_saddles_or_held_points": {"about": "These are the structures' own B3LYP-D4 energies, with no thermal terms, above the reactants' complex. None is on the paths above.", "list": [{"between": ["intermediate 1", "an adduct"], "is_a_saddle": true, "energy_kJ_per_mol": 5.3, "changing_bonds_ang": ["Si–Cl 2.50", "Si–O 1.83", "O–H 1.30", "O–H 1.13"]}, {"between": ["the products' complex", "an adduct"], "is_a_saddle": true, "energy_kJ_per_mol": 5.7, "changing_bonds_ang": ["Si–Cl 2.87", "O–H 1.23", "O–H 1.19"]}]}, "starts_in_the_search": 11312, "series": ["Si–Cl, with H or SiH₃ on the centre, in which what changes is the number of SiH₃ groups on the centre", "SiH₃–Cl with each etchant"], "structures_ang": {"the separate cluster": ["Si 0.139 -0.053 -0.041", "Cl -1.748 0.661 0.515", "H 0.521 0.638 -1.290", "H 1.072 0.264 1.060", "H 0.016 -1.511 -0.244"], "the reactants' complex": ["Si 0.556 -1.982 1.245", "Cl 1.004 -2.953 -0.556", "O -1.469 1.401 0.939", "O -1.698 -0.073 -1.368", "O 1.109 2.082 0.263", "O 0.920 0.496 -1.979", "H 1.287 -0.701 1.249", "H 1.009 -2.867 2.337", "H -0.905 -1.780 1.284", "H -2.090 2.144 0.890", "H -1.653 0.855 0.134", "H -0.754 0.026 -1.647", "H -1.826 -1.023 -1.228", "H 1.696 1.694 0.930", "H 0.194 1.888 0.587", "H 1.523 -0.258 -1.903", "H 1.097 1.050 -1.178"], "held point 1": ["Si 0.066 0.513 -2.367", "Cl 1.022 1.588 -3.896", "O -1.431 -1.212 0.109", "O 1.370 0.771 1.858", "O 1.129 -1.794 0.897", "O -1.284 1.247 1.311", "H -1.269 1.116 -2.193", "H -0.015 -0.890 -2.820", "H 0.900 0.656 -1.160", "H -1.442 0.385 0.852", "H -2.059 -1.849 0.481", "H 1.501 0.828 2.816", "H 1.316 -0.891 1.257", "H 1.722 -1.889 0.136", "H -0.534 -1.536 0.378", "H 0.427 1.033 1.709", "H -1.418 1.925 0.631"], "intermediate 1": ["Si -1.558 1.848 -1.002", "Cl -3.436 3.225 -1.261", "O 0.033 0.743 -0.857", "O 1.344 0.719 1.435", "O -0.254 -1.881 -0.877", "O 1.189 -2.062 1.498", "H -1.772 1.273 -2.342", "H -2.173 1.196 0.169", "H -0.697 3.026 -0.802", "H 0.562 0.832 -0.004", "H -0.102 -0.249 -0.963", "H 1.379 -0.260 1.549", "H 2.270 1.005 1.393", "H 0.266 -2.072 -0.061", "H 0.205 -2.351 -1.590", "H 0.714 -2.443 2.254", "H 2.029 -2.548 1.460"], "saddle 1": ["Si 1.324 0.042 1.195", "Cl 1.741 2.639 1.229", "O 0.997 -1.712 1.012", "O -1.854 -0.046 -1.179", "O -0.564 -2.245 -0.754", "O -0.681 2.401 -0.795", "H 0.067 0.441 1.849", "H 2.524 -0.034 2.045", "H 1.483 0.250 -0.250", "H 0.806 -2.226 1.815", "H 0.063 2.522 -0.160", "H -1.061 -1.378 -0.972", "H -2.233 0.022 -2.069", "H 0.206 -2.022 0.115", "H -0.072 -2.500 -1.553", "H -1.358 3.031 -0.502", "H -1.387 0.816 -1.025"], "the products' complex": ["Si 1.907 1.169 -1.496", "Cl 2.176 -0.168 2.379", "O -1.417 0.264 0.339", "O 1.002 1.073 -0.101", "O -2.183 -1.449 -1.433", "O -0.825 -0.931 2.508", "H 2.400 -0.172 -1.897", "H 3.064 2.075 -1.297", "H 0.999 1.710 -2.531", "H -1.707 -0.413 -0.369", "H -0.504 0.623 0.075", "H -1.256 -0.236 1.232", "H 1.438 0.694 0.721", "H -2.568 -1.016 -2.213", "H -1.442 -1.974 -1.780", "H 0.144 -0.719 2.570", "H -1.228 -0.530 3.295"]}, "run_times": ["search by a learned potential (OrbMol-v2) plus a model of solvation, 2 runs (12 to 17 atoms): 287 to 804 s each on 16 vCPUs (AMD EPYC).", "convergence of saddles, with the descents to their ends, by B3LYP-D4 in C-PCM water, in PySCF, 4 runs (17 atoms): 287 to 652 s each on 4 vCPUs (AMD EPYC, Intel Xeon).", "relaxation of the lowest candidates by B3LYP-D4 in C-PCM water, in PySCF, 8 runs (2 to 17 atoms): 16 to 347 s each on 4 vCPUs (AMD EPYC, Intel Xeon).", "vibrations by B3LYP-D4 in C-PCM water, in PySCF, 5 runs (17 atoms): 127 to 183 s each on 16 vCPUs (AMD EPYC, Intel Xeon).", "def2-TZVPD single points in PySCF, in four functionals in SMD water, and in ωB97M-V also in C-PCM and a vacuum, 12 runs (2 to 17 atoms): 9 to 300 s each on 4 vCPUs (AMD EPYC, Intel Xeon).", "search by a learned potential (OrbMol-v2) plus a model of solvation, 4 runs (2 to 6 atoms): 9 to 18 s each on 4 vCPUs (AMD EPYC).", "vibrations by B3LYP-D4 in C-PCM water, in PySCF, 5 runs (2 to 12 atoms): 7 to 235 s each on 4 vCPUs (AMD EPYC, Intel Xeon)."]}